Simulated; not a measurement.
{"formula": "SnNb(PO4)2", "space_group": "C2/m", "property": "Bader charges", "method": {"name": "r²SCAN, with Bader's analysis of the density", "program": "our DFT code", "known_error": "In our tests on over 100 crystals, our DFT code's and VASP's mean charges of an element differed by 0.01 e in the median, and by about 0.3 e at most, in perchlorates, where our DFT code's match a calculation with all the electrons."}, "notes": ["Sites are numbered by element in the order of the structure's list, and are given only where an element's atoms differ by 0.05 e or more.", "A Bader charge is not an oxidation state: in a salt it's usually smaller, and in an alloy it also counts how the atoms share the space.", "Our own script averages the atoms' charges, and gives any maximum of the density on a bond between two like atoms of a non-metal or metalloid to those atoms.", "The values leave out spin–orbit coupling.", "The remaining notes are on the crystal's structure and ground state.", "r²SCAN can choose the wrong magnetic order, or give one to a crystal that really has none."], "caution": "The crystal's structure or ground state is in some doubt; see the notes after the results.", "structure": {"cell": {"a": 8.227, "b": 5.318, "c": 7.511, "beta": 92.32}, "sites": [["Sn", "2a", 0, 0, 0], ["Nb", "2c", 0, 0, 0.5], ["P", "4i", 0.3596, 0, 0.7271], ["O", "4i", 0.2317, 0, 0.5692], ["O", "4i", 0.2869, 0, 0.9075], ["O", "8j", 0.0358, 0.2601, 0.2956]], "relaxed_in": "r²SCAN", "starting_structure": "a calculated one from the Alexandria database"}, "values": {"mean_charges_e": {"Sn": 1.61, "Nb": 2.62, "P": 3.88, "O": -1.5}, "charges_of_unlike_sites_e": {"O1": -1.45, "O2": -1.54, "O3": -1.5}, "mean_basin_volumes_Å3": {"Sn": 20.7, "Nb": 10.5, "P": 2.9, "O": 15.7}}, "ground_state": {"method": "r²SCAN", "program": "our DFT code", "energy_above_hull_meV_per_atom": 83, "magnetic_order": "antiferromagnetic"}, "notes_on_the_results": {"notes": ["The remaining notes are on the crystal's structure and ground state.", "Without a U, the gap in r²SCAN of a compound with moments on an open d shell can be several times too narrow."]}, "run_times": {"this_property": ["Our DFT code, r²SCAN single point with Bader charges (24 atoms, 128 k-points, spin-polarised): 80 s on 16 vCPUs (AMD EPYC)."]}}